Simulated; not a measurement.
{"material": "amorphous SiO₂/largely crystalline HfO₂ with an oxide layer of 75% Nb and 25% Al", "family": "dipole layers between amorphous silica and largely crystalline hafnia", "design": {"dopant": "Nb", "codopant": "Al", "share": 25}, "added_cations_1e14_per_cm2": {"Al": 1.81, "Nb": 5.44}, "method": "Learned potentials made this structure. NEP89 quenched the two films, and PET-MAD relaxed them, and then, with every mass set to 25 u, melted the middle of the stack at 5000 K, held it at 3200 K for 4.5 ps, cooled it to 1400 K in 9 ps and then to 100 K, and relaxed it. r²SCAN at 500 eV (PAW, Γ point, dipole correction) then relaxed it for up to 12 steps, towards 0.12 eV/Å. Atoms tagged 0 stayed where the potentials put them, and those tagged 2 moved as one body. The undoped stacks' and crystalline oxides' values were calculated beforehand in the DFT code, with the same PAW files. A threshold shift is the vacuum step of a blank, which is the same stack with a layer of HfO₂, less this stack's.", "check_against_measurements": "This method missed its check: for six elements, differences between mean shifts were 0.32 V off, where 0.25 was allowed and predicting no change gives 0.44. That supports a large change's direction, and not its size. The other quantities are unchecked. Measured with Al alone, in other stacks: +40 mV for each 10¹⁴/cm² (Suarez-Segovia et al., IEEE Electron Device Letters), and +0.12 V for 0.56 nm of its oxide (Zheng et al., IEEE Transactions on Electron Devices, 2022). No measured shift was compared for Nb.", "limits": "There is no silicon channel, gate metal or fixed charge, and the layer was put at the interface by hand. The potentials have no explicit long-range electrostatics. PET-MAD's energies favour large dipoles more than r²SCAN's do, so it probably exaggerates differences between layers. The slab's free faces can set its gap. The melt's height is fixed by an assumed volume for each oxide, which the added thickness mostly repeats.", "note": "This is one small glass. Its step scatters from glass to glass by 0.6 to 1.2 V, depending on the layer, so only the mean of many is a prediction. A state's shares are as the DFT code divides it among the atoms, and another division would give other shares.", "zero_of_the_shifts": "The blank only adds HfO₂ to HfO₂, which should shift nothing, yet its vacuum step lies 0.26 ± 0.05 V from that of the stack with no layer, for an unknown cause. So the zero of these shifts is unsure by about that much, and those from the blank were mostly more negative than the measured ones. This layer's mean shift is negative from the blank and positive from the stack with no layer, so the calculation doesn't show which way it moves a threshold.", "threshold_shift_of_all_cells_V": {"mean": -0.023, "standard_error": 0.067, "cells": 127, "mean_from_the_stack_with_no_layer": 0.238}, "r2SCAN": {"vacuum_step_hafnia_less_silica_eV": -0.729, "slab_gap_eV": 3.054, "highest_filled_state_shares": {"O": 0.95, "Si": 0.0, "Hf": 0.04, "Nb": 0.0, "Al": 0.0}, "lowest_empty_state_shares": {"O": 0.32, "Si": 0.02, "Hf": 0.01, "Nb": 0.65, "Al": 0.0}, "threshold_shift_V": -1.656, "largest_force_left_eV_per_angstrom": 0.064, "dopants": {"Al": {"effective_coordination_number": 3.75, "oxygen_bond_angstrom": 1.779, "share_of_its_oxygens_on_Si": 0.29, "share_of_its_oxygens_on_Hf": 0.43}, "Nb": {"effective_coordination_number": 4.65, "oxygen_bond_angstrom": 1.907, "share_of_its_oxygens_on_Si": 0.32, "share_of_its_oxygens_on_Hf": 0.6}}, "Si_O_Si_bridges": 42, "oxygens_on_one_Si": 12, "O_O_bonds": 0}, "structure_from_the_learned_potentials": {"cell_angstrom": [10.5, 10.5, 30.0], "elements": "O Si Si Si O O O Si O O O Si Si O Si O Si Si Si O Si O O Si O O O Si Si O O O O O Si O O Si O O Si O O O O Si O O Si O O O O Si O Si O O O Si Si O O Si O O O O O O O O Hf O O Hf O O O O Hf O O Hf Hf O Hf O O O Hf O Hf O O O O O Hf O Hf O O O Hf O O Hf O O Hf Hf O O Hf O O O O Hf Hf O O O O Hf O Hf O O Hf O O O Hf O O O Hf O Hf O O Hf O O Nb O Nb Nb O O O O Al O O Nb O O O O O O Nb O Al O Nb O", "tags": "11100011111001000110111001011001110001011000001100101011000001110010000121212211121221122211111221212111221211112122221122111122221211222222112111111111111111111111111111", "positions_angstrom": [[1.997, 2.405, 11.337], [5.886, 4.182, 10.482], [6.787, 6.817, 9.307], [1.159, 3.825, 6.192], [6.919, 7.622, 6.208], [6.469, 1.469, 6.43], [10.45, 4.335, 10.2], [9.31, 3.744, 11.169], [2.189, 4.86, 15.965], [7.227, 0.451, 11.221], [4.831, 7.506, 13.505], [8.874, 3.632, 6.518], [10.361, 4.846, 8.693], [6.183, 2.549, 10.501], [3.841, 4.795, 5.996], [1.033, 4.197, 7.779], [7.846, 0.888, 7.107], [7.478, 1.546, 10.071], [3.49, 9.636, 10.398], [4.77, 3.497, 5.597], [7.212, 5.967, 12.03], [10.4, 0.709, 10.786], [2.972, 0.224, 18.398], [8.081, 8.376, 7.092], [1.217, 0.791, 8.429], [7.466, 6.686, 13.452], [1.856, 8.238, 7.61], [10.441, 8.372, 16.527], [0.708, 10.347, 9.655], [8.982, 2.022, 6.811], [10.392, 9.069, 9.062], [6.828, 6.991, 15.881], [6.909, 5.141, 9.59], [2.998, 9.618, 15.761], [2.26, 1.358, 7.326], [3.602, 4.779, 7.595], [3.718, 9.927, 8.82], [0.596, 1.697, 11.873], [2.317, 4.683, 5.404], [8.511, 4.98, 11.821], [2.619, 2.294, 12.879], [7.567, 8.204, 8.651], [1.594, 2.268, 6.178], [10.159, 4.002, 5.566], [4.715, 6.122, 5.675], [6.066, 3.047, 6.48], [2.546, 6.385, 12.71], [3.847, 8.191, 11.089], [0.318, 7.854, 8.085], [0.245, 6.421, 8.859], [1.902, 9.772, 10.574], [8.157, 9.908, 6.551], [2.266, 3.718, 13.61], [4.162, 3.597, 8.538], [8.587, 2.704, 10.161], [3.501, 7.721, 12.615], [7.372, 3.883, 5.956], [3.384, 2.216, 8.139], [7.768, 0.681, 8.692], [3.17, 9.232, 7.443], [5.41, 7.195, 6.684], [4.313, 4.165, 10.032], [6.944, 7.17, 10.912], [2.021, 8.871, 14.787], [5.585, 6.609, 8.199], [2.811, 0.039, 6.55], [4.374, 0.272, 11.068], [9.612, 7.793, 6.965], [8.996, 4.578, 7.84], [4.389, 8.449, 6.752], [5.712, 3.369, 8.052], [5.543, 9.105, 15.928], [4.325, 0.082, 24.168], [6.947, 5.361, 21.001], [5.797, 0.083, 22.783], [6.008, 0.077, 20.078], [3.032, 8.84, 24.54], [8.317, 7.081, 22.588], [4.14, 1.91, 13.088], [6.938, 8.856, 20.997], [2.811, 3.71, 20.458], [8.321, 3.582, 22.589], [9.382, 5.716, 19.878], [4.325, 3.583, 24.17], [6.909, 5.335, 23.074], [4.25, 9.47, 20.52], [8.465, 5.725, 15.258], [5.792, 7.084, 22.78], [0.226, 1.832, 24.591], [0.226, 8.834, 24.593], [9.431, 4.154, 18.573], [9.589, 8.156, 19.884], [2.323, 10.492, 20.198], [8.705, 1.418, 15.513], [8.031, 9.278, 14.547], [3.072, 0.084, 22.582], [5.473, 8.831, 24.596], [2.753, 6.939, 19.206], [9.577, 3.582, 24.171], [1.818, 8.578, 20.896], [1.659, 5.337, 23.068], [1.992, 1.856, 20.934], [2.928, 3.495, 18.461], [7.188, 1.779, 21.011], [1.662, 1.835, 23.067], [0.541, 7.086, 22.778], [10.379, 5.411, 14.059], [6.912, 1.833, 23.076], [9.617, 7.201, 15.935], [9.792, 2.807, 20.035], [4.189, 0.272, 16.822], [0.646, 6.779, 19.842], [5.797, 3.584, 22.783], [9.077, 4.653, 16.69], [1.661, 8.835, 23.066], [0.546, 0.084, 22.777], [0.224, 5.334, 24.593], [5.47, 5.334, 24.596], [2.898, 1.801, 16.148], [6.22, 3.54, 20.233], [9.575, 7.083, 24.17], [8.323, 0.077, 22.59], [7.637, 7.586, 18.256], [2.504, 8.882, 13.257], [5.695, 1.586, 16.194], [9.21, 1.172, 20.735], [3.07, 3.585, 22.586], [9.58, 0.081, 24.169], [8.283, 5.335, 24.544], [8.286, 1.835, 24.545], [3.928, 7.52, 20.636], [3.03, 5.339, 24.539], [0.299, 2.739, 17.481], [1.018, 8.086, 17.677], [6.91, 8.833, 23.073], [3.065, 7.092, 22.584], [0.544, 3.585, 22.778], [3.033, 1.836, 24.539], [4.322, 7.085, 24.168], [5.474, 1.833, 24.596], [7.734, 7.081, 20.243], [4.498, 4.63, 20.398], [8.283, 8.832, 24.546], [2.382, 6.532, 17.253], [1.637, 5.287, 20.959], [1.362, 1.22, 13.27], [6.406, 8.286, 14.451], [7.105, 4.16, 15.066], [7.07, 2.344, 15.204], [5.91, 7.862, 17.581], [5.958, 4.903, 11.943], [5.6, 9.773, 18.23], [4.342, 6.871, 17.099], [7.436, 3.755, 18.75], [9.466, 9.601, 18.918], [4.986, 1.826, 19.917], [0.204, 0.081, 19.749], [1.664, 5.423, 14.109], [6.809, 2.005, 13.422], [9.467, 9.589, 17.109], [0.876, 5.482, 18.261], [5.537, 7.221, 19.463], [0.427, 9.35, 15.19], [9.99, 2.813, 12.305], [1.966, 3.139, 16.963], [8.123, 0.155, 19.369], [9.136, 10.269, 15.433], [1.926, 7.264, 15.245], [5.67, 0.844, 12.341], [5.713, 9.915, 13.392]]}, "structure_after_r2SCAN": {"cell_angstrom": [10.5, 10.5, 30.0], "elements": "O Si Si Si O O O Si O O O Si Si O Si O Si Si Si O Si O O Si O O O Si Si O O O O O Si O O Si O O Si O O O O Si O O Si O O O O Si O Si O O O Si Si O O Si O O O O O O O O Hf O O Hf O O O O Hf O O Hf Hf O Hf O O O Hf O Hf O O O O O Hf O Hf O O O Hf O O Hf O O Hf Hf O O Hf O O O O Hf Hf O O O O Hf O Hf O O Hf O O O Hf O O O Hf O Hf O O Hf O O Nb O Nb Nb O O O O Al O O Nb O O O O O O Nb O Al O Nb O", "tags": "11100011111001000110111001011001110001011000001100101011000001110010000121212211121221122211111221212111221211112122221122111122221211222222112111111111111111111111111111", "positions_angstrom": [[2.071, 2.438, 11.354], [5.912, 4.196, 10.488], [6.792, 6.818, 9.312], [1.159, 3.825, 6.192], [6.919, 7.622, 6.208], [6.469, 1.469, 6.43], [10.479, 4.32, 10.189], [9.36, 3.72, 11.177], [2.596, 4.967, 15.993], [7.258, 0.44, 11.211], [5.095, 7.556, 13.468], [8.874, 3.632, 6.518], [10.361, 4.846, 8.693], [6.228, 2.566, 10.506], [3.841, 4.795, 5.996], [1.033, 4.197, 7.779], [7.846, 0.888, 7.107], [7.502, 1.543, 10.076], [3.544, 9.614, 10.404], [4.77, 3.497, 5.597], [7.283, 5.968, 12.05], [10.484, 0.706, 10.811], [3.453, 0.282, 18.44], [8.081, 8.376, 7.092], [1.217, 0.791, 8.429], [7.645, 6.71, 13.437], [1.856, 8.238, 7.61], [10.784, 8.462, 16.546], [0.746, 10.327, 9.663], [8.982, 2.022, 6.811], [10.392, 9.069, 9.062], [7.159, 7.057, 15.888], [6.918, 5.141, 9.571], [3.329, 9.707, 15.759], [2.26, 1.358, 7.326], [3.602, 4.779, 7.595], [3.718, 9.927, 8.82], [0.681, 1.706, 11.884], [2.317, 4.683, 5.404], [8.555, 4.952, 11.812], [2.698, 2.313, 12.894], [7.567, 8.204, 8.651], [1.594, 2.268, 6.178], [10.159, 4.002, 5.566], [4.715, 6.122, 5.675], [6.066, 3.047, 6.48], [2.802, 6.402, 12.761], [3.959, 8.162, 11.049], [0.318, 7.854, 8.085], [0.245, 6.421, 8.859], [1.944, 9.717, 10.562], [8.157, 9.908, 6.551], [2.382, 3.72, 13.664], [4.162, 3.597, 8.538], [8.643, 2.665, 10.181], [3.739, 7.748, 12.616], [7.372, 3.883, 5.956], [3.384, 2.216, 8.139], [7.768, 0.681, 8.692], [3.17, 9.232, 7.443], [5.41, 7.195, 6.684], [4.338, 4.16, 10.035], [6.996, 7.156, 10.913], [2.343, 8.95, 14.802], [5.585, 6.609, 8.199], [2.811, 0.039, 6.55], [4.43, 0.228, 11.11], [9.612, 7.793, 6.965], [8.996, 4.578, 7.84], [4.389, 8.449, 6.752], [5.712, 3.369, 8.052], [5.858, 9.134, 15.966], [4.879, 0.236, 24.234], [7.448, 5.501, 21.063], [6.352, 0.237, 22.849], [6.513, 0.2, 20.109], [3.587, 8.993, 24.606], [8.872, 7.235, 22.655], [4.222, 1.926, 13.085], [7.455, 8.999, 21.045], [3.298, 3.856, 20.518], [8.875, 3.736, 22.656], [9.866, 5.848, 19.953], [4.879, 3.736, 24.237], [7.463, 5.489, 23.14], [4.75, 9.601, 20.563], [8.806, 5.803, 15.294], [6.346, 7.237, 22.847], [0.78, 1.986, 24.657], [0.78, 8.987, 24.659], [9.898, 4.292, 18.625], [10.044, 8.303, 19.867], [2.846, 10.637, 20.265], [9.037, 1.438, 15.345], [8.312, 9.306, 14.52], [3.626, 0.237, 22.648], [6.027, 8.985, 24.662], [3.172, 7.134, 19.217], [10.131, 3.736, 24.237], [2.321, 8.732, 20.967], [2.213, 5.49, 23.135], [2.514, 1.994, 20.998], [3.31, 3.577, 18.526], [7.719, 1.919, 21.076], [2.216, 1.988, 23.134], [1.095, 7.239, 22.844], [10.657, 5.508, 14.092], [7.466, 1.986, 23.142], [9.936, 7.329, 15.922], [10.322, 2.928, 20.058], [4.594, 0.308, 16.83], [1.102, 6.924, 19.907], [6.351, 3.737, 22.85], [9.435, 4.837, 16.769], [2.216, 8.989, 23.132], [1.1, 0.238, 22.843], [0.778, 5.488, 24.659], [6.025, 5.488, 24.663], [3.32, 1.872, 16.201], [6.722, 3.672, 20.328], [10.129, 7.237, 24.236], [8.877, 0.23, 22.656], [8.063, 7.576, 18.255], [2.783, 8.939, 13.258], [6.092, 1.622, 16.191], [9.728, 1.307, 20.783], [3.624, 3.739, 22.652], [10.134, 0.234, 24.236], [8.838, 5.489, 24.61], [8.84, 1.989, 24.611], [4.355, 7.659, 20.671], [3.584, 5.492, 24.606], [0.702, 2.893, 17.443], [1.388, 8.206, 17.674], [7.465, 8.987, 23.14], [3.62, 7.246, 22.65], [1.099, 3.739, 22.844], [3.588, 1.989, 24.605], [4.876, 7.238, 24.235], [6.028, 1.986, 24.662], [8.196, 7.219, 20.271], [4.99, 4.746, 20.398], [8.838, 8.986, 24.613], [2.786, 6.666, 17.281], [2.178, 5.469, 21.016], [1.454, 1.227, 13.276], [6.683, 8.323, 14.458], [7.536, 4.175, 15.052], [7.402, 2.362, 15.112], [6.326, 7.934, 17.644], [6.01, 4.92, 11.95], [6.083, 9.858, 18.257], [4.755, 6.95, 17.165], [7.925, 3.869, 18.843], [9.972, 9.77, 18.927], [5.493, 1.932, 19.988], [0.717, 0.217, 19.773], [1.94, 5.476, 14.174], [6.922, 2.077, 13.36], [9.818, 9.695, 17.11], [1.33, 5.614, 18.318], [5.983, 7.357, 19.532], [0.755, 9.43, 15.185], [10.066, 2.813, 12.314], [2.401, 3.234, 16.991], [8.629, 0.304, 19.408], [9.468, 10.285, 15.381], [2.257, 7.346, 15.269], [5.739, 0.856, 12.374], [5.892, 9.976, 13.48]]}, "run_times": ["melt and quench of 2 cells with the learned potential PET-MAD, 64 runs (170 atoms): 2,141 to 6,332 s each on 4 vCPUs (AMD EPYC, Intel Xeon).", "r²SCAN relaxation, 128 runs (170 atoms): 119 to 1,205 s each on 16 vCPUs (AMD EPYC, Intel Xeon).", "HSE06 single point, 4 runs (170 atoms): 407 to 812 s each on 16 vCPUs (AMD EPYC)."]}